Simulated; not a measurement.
{"formula": "Ag2Ta4O11", "space_group": "R-3c", "property": "phonon spectrum", "method": {"name": "harmonic phonons by finite displacements in r²SCAN", "program": "The DFT code for the forces and phonopy 4.13 for the interpolation, with our own scripts for the force constants and sums", "known_error": "In our tests of r²SCAN on insulators without moments, the highest optical frequency at Γ, without any longitudinal shift, was typically 1.3% from the measured one (91 crystals) and the entropy at 298 K 1.2% (62), with nine in ten within about 6 and 4%, but one soft polar mode was 30% too low."}, "notes": ["The force constants are from frozen waves at 4 distinct wavevectors, on a superlattice that is at least 12 Å across.", "The LO–TO splitting is from Born charges and ε∞ found by perturbation theory with r²SCAN.", "The optical frequencies at Γ are without the shift of the longitudinal modes.", "The sums over the modes are given whether or not the crystal survives to each temperature, and leave out anharmonicity and thermal expansion.", "An instability between the calculated wavevectors could be missed, as could a weak one to a uniform strain.", "The Debye temperature is that of a Debye spectrum with the same mean frequency, and can lie far from the usual one, which rests on the sound waves.", "The dispersion's lines are in the reciprocal axes of the conventional cell, and run from Γ up to the wave that doubles the primitive cell. A point with * is interpolated, which is least sure for the lowest branches, and can make a real mode imaginary. At ζ = 0 the longitudinal modes have their shift for that direction. Only the lowest and the highest modes are listed, and … stands for the rest.", "Wavevectors q are in the reciprocal axes of the conventional cell.", "The values leave out spin–orbit coupling.", "The remaining notes are on the crystal's structure and ground state.", "r²SCAN puts Cu's and Ag's filled d levels too high, so such a compound's gap is typically 0.8 to 1.5 eV too narrow, and can close."], "values": {"has_imaginary_modes": false, "highest_frequency_cm-1": 891, "optical_frequencies_at_gamma_cm-1": [45, 45, 50, 50, 55, 55, 56, 57, 63, 64, 64, 64, 69, 69, 72, 72, 108, 132, 134, 134, 140, 140, 140, 140, 151, 159, 161, 176, 176, 178, 178, 183, 189, 189, 194, 197, 218, 218, 235, 235, 239, 240, 252, 255, 255, 289, 298, 298, 304, 308, 308, 312, 312, 316, 316, 322, 332, 349, 349, 353, 356, 356, 377, 389, 389, 404, 410, 410, 449, 463, 470, 494, 494, 496, 496, 498, 498, 505, 519, 519, 550, 550, 624, 624, 628, 628, 641, 641, 683, 683, 689, 689, 792, 867, 880, 882, 882, 883, 883], "highest_longitudinal_frequency_at_gamma_cm-1": 890, "frequencies_at_zone_boundary_cm-1": {"q = (0, 0, 3/2)": [34, 34, 34, 34, 54, 54, 54, 54, 55, 55, 61, 61, 65, 65, 65, 65, 88, 88, 105, 105, 105, 105, 142, 142, 142, 142, 157, 157, 167, 167, 177, 177, 177, 177, 195, 195, 195, 195, 203, 203, 218, 218, 251, 251, 259, 259, 259, 259, 295, 295, 295, 295, 301, 301, 316, 316, 316, 316, 342, 342, 350, 350, 350, 350, 390, 390, 402, 402, 402, 402, 448, 448, 466, 466, 497, 497, 497, 497, 502, 502, 532, 532, 532, 532, 628, 628, 634, 634, 634, 634, 686, 686, 686, 686, 782, 782, 874, 874, 883, 883, 883, 883], "q = (0, 1/2, 1)": [40, 40, 44, 49, 52, 54, 56, 56, 57, 57, 60, 61, 62, 64, 70, 71, 74, 89, 97, 110, 121, 122, 132, 134, 138, 144, 144, 146, 157, 159, 176, 177, 179, 180, 182, 189, 201, 210, 213, 221, 221, 228, 233, 237, 258, 259, 260, 264, 270, 275, 282, 290, 296, 304, 305, 310, 311, 317, 330, 336, 339, 355, 361, 378, 385, 394, 398, 410, 414, 430, 435, 449, 460, 462, 471, 475, 480, 482, 516, 520, 528, 551, 579, 591, 595, 608, 620, 633, 658, 664, 672, 686, 721, 721, 783, 803, 825, 833, 854, 872, 876, 890], "q = (1/2, 0, 1/2)": [48, 48, 49, 49, 54, 54, 57, 57, 58, 58, 62, 62, 62, 62, 89, 89, 93, 93, 98, 98, 104, 104, 121, 121, 142, 142, 159, 159, 164, 164, 173, 173, 189, 189, 197, 197, 203, 203, 216, 216, 228, 228, 232, 232, 253, 253, 265, 265, 271, 271, 286, 286, 298, 298, 307, 307, 319, 319, 332, 332, 346, 346, 364, 364, 392, 392, 395, 395, 431, 431, 442, 442, 455, 455, 475, 475, 489, 489, 522, 522, 536, 536, 575, 575, 605, 605, 627, 627, 661, 661, 679, 679, 721, 721, 793, 793, 829, 829, 860, 860, 886, 886]}, "dispersion_cm-1": {"(ζ, 0, 0)": {"ζ = 0": [0, 0, 0, 45, 48, 50, 50, 55, 56, 57, 60, 63, 64, 64, 64, 69, 72, 72, 72, 108, "…", 867, 880, 882, 883, 883, 890], "ζ = 3/4*": [37, 42, 48, 48, 54, 55, 58, 59, 60, 61, 62, 64, 64, 67, 70, "…", 860, 876, 877, 885, 886], "ζ = 3/2": [40, 40, 44, 49, 51, 54, 56, 56, 57, 57, 60, 61, 62, 64, 70, "…", 833, 854, 872, 876, 890]}, "(ζ, ζ, 0)": {"ζ = 0": [0, 0, 0, 45, 48, 50, 50, 55, 56, 57, 60, 63, 64, 64, 64, 69, 72, 72, 72, 108, "…", 867, 880, 882, 883, 883, 890], "ζ = 1/3*": [42, 44, 46, 47, 50, 52, 53, 56, 57, 58, 58, 59, 60, 60, 64, "…", 811, 861, 861, 881, 882], "ζ = 1/2": [40, 40, 44, 49, 52, 54, 56, 56, 57, 57, 60, 61, 62, 64, 70, "…", 833, 854, 872, 876, 890]}, "(0, 0, ζ)": {"ζ = 0": [0, 0, 0, 45, 45, 50, 50, 55, 55, 56, 57, 63, 64, 64, 64, 69, 69, 72, 72, 132, 134, 134, 140, 140, 140, 140, "…", 792, 867, 880, 882, 882, 883, 883], "ζ = 3/4*": [20, 20, 39, 43, 43, 52, 52, 55, 55, 56, 57, 63, 64, 64, 66, 66, 67, 83, 83, 117, 125, 125, 140, 140, "…", 789, 870, 878, 882, 882, 883, 883], "ζ = 3/2": [34, 34, 34, 34, 54, 54, 54, 54, 55, 55, 61, 61, 65, 65, 65, 65, 88, 88, 105, 105, 105, 105, 142, 142, 142, 142, 157, 157, 167, 167, 177, 177, 177, 177, 195, 195, 195, 195, 203, 203, 218, 218, 251, 251, "…", 634, 634, 634, 634, 686, 686, 686, 686, 782, 782, 874, 874, 883, 883, 883, 883]}}, "density_of_states": {"bin_width_cm-1": 50, "percent_of_modes": [3, 15, 8, 9, 8, 8, 8, 5, 5, 6, 4, 2, 4, 4, 1, 2, 1, 4]}, "mean_frequency_cm-1": 337, "mean_frequency_by_element_cm-1": {"Ag": 64, "Ta": 173, "O": 446}, "debye_temperature_of_the_mean_frequency_K": 646, "widest_gap_cm-1": 8, "branch_groups": [{"branches": 96, "range_cm-1": [0, 803], "kinetic_energy_percent": {"O": 63, "Ta": 25, "Ag": 12}}, {"branches": 6, "range_cm-1": [811, 891], "kinetic_energy_percent": {"O": 99}}], "zero_point_energy_meV_per_atom": 62.7, "vibrational_free_energy_meV_per_atom": {"50 K": 62, "100 K": 59, "200 K": 46, "298 K": 25, "600 K": -75, "1000 K": -263}, "vibrational_entropy_J_per_K_mol_atoms": {"50 K": 3.1, "100 K": 8.0, "200 K": 16.8, "298 K": 23.9, "600 K": 38.9, "1000 K": 51.1}, "isochoric_heat_capacity_J_per_K_mol_atoms": {"50 K": 4.9, "100 K": 9.6, "200 K": 16.0, "298 K": 19.4, "600 K": 23.1, "1000 K": 24.2}, "isochoric_specific_heat_at_298_K_J_per_g_K": 0.295, "mean_on_site_force_constant_N_per_m": {"Ag": 30, "Ta": 459, "O": 231}, "rms_displacement_along_one_axis_at_298_K_Å": {"Ag": 0.141, "Ta": 0.069, "O": 0.087}, "rms_displacement_along_one_axis_at_0_K_Å": {"Ag": 0.051, "Ta": 0.029, "O": 0.057}, "rms_displacement_by_axis_at_298_K_Å": {"Ag": {"c": 0.143, "perpendicular to c": 0.14}, "Ta": {"c": 0.066, "perpendicular to c": 0.07}, "O": {"c": 0.085, "perpendicular to c": 0.088}}}, "structure": {"cell": {"a": 6.213, "c": 36.957}, "sites": [["Ag", "12c", 0, 0, 0.1707], ["Ta", "6b", 0, 0, 0], ["Ta", "18e", 0.3635, 0, 0.25], ["O", "12c", 0, 0, 0.0932], ["O", "18e", 0.752, 0, 0.25], ["O", "36f", 0.0347, 0.2768, 0.531]], "relaxed_in": "r²SCAN", "starting_structure": "a calculated one from the Materials Project"}, "ground_state": {"method": "r²SCAN", "program": "dft", "energy_above_hull_meV_per_atom": 0, "magnetic_order": "none"}, "notes_on_the_results": {"notes": ["The zone's boundary is listed only where a wave doubles the cell. The softest mode there has 57% of its kinetic energy on Ta, 31% on Ag and 11% on O, and moves the atoms mostly perpendicular to c. Ag moves furthest."]}, "run_times": {"this_property": ["r²SCAN single point, 84 runs: from 18 s (34 atoms, 128 k-points) to 2.7 min (68 atoms, 64 k-points) on 16 vCPUs (AMD EPYC), summing to 2.4 h.", "r²SCAN DFPT permittivity and Born charges with their ground state (34 atoms, 49 k-points, further k-points of its own for the field's response): 48 s on 16 vCPUs (AMD EPYC).", "phonopy, phonon spectrum and thermal properties from given force constants (34 atoms): 12 s on 4 vCPUs (AMD EPYC).", "phonopy, phonon density of states from given force constants (34 atoms): 5 s on 4 vCPUs (AMD EPYC).", "phonopy, phonon dispersion from given force constants (34 atoms): 2 s on 4 vCPUs (AMD EPYC).", "Together these used 39 vCPU-hours."]}}